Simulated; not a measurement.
{"material": "amorphous Zr₅₇Mg₄₃ oxide", "family": "amorphous high-κ oxides", "design": {"base": "Zr", "second": "Mg", "second_percent": 43, "third": null, "third_percent": 0, "fourth": null, "fourth_percent": 0, "nitrogen": 0}, "nominal_atomic_percent": {"Mg": 16.73, "O": 61.09, "Zr": 22.18}, "method": "One cell of this glass, which learned potentials quenched from the melt and DFT then relaxed. One cell's values scatter about the glass's. Springs kept the hot anions from pairing. So fast a quench leaves more disorder than a real glass has, and the composition may really crystallise or unmix. VASP then calculated the cells in r²SCAN+rVV10 at one k-point, without spin. A learned potential proposes how the ions follow a strain or a field, and directions in which it slides are pinned. That can leave one cell's modulus a fifth too high. The moduli are Voigt's averages, an upper bound. Neighbours are counted within 1.32 times the cation's usual distance to its three nearest anions, and their means are over the cations. The mean bond length averages each kind of bond's median. The formation energy is from the elements' crystals and molecules, with no correction. The electrons' responses are plain r²SCAN's. The spectrum is of independent electrons on a finer mesh, with the empty bands raised by HSE06's shift. Tauc's line is fitted where α is 30,000 to 200,000 per cm, and no gap is given where it ends well below the cells' lowest transitions. The index is at 633 nm, from ε∞ in a finite field, with that spectrum's dispersion.", "check_against_measurements": {"summary": "Against measurements on dense films and bulk glasses of oxides and oxynitrides, this method's mean error, and its root-mean-square error in a change, were: density 1% low and 5% (45 cases); Young's modulus 18% low and 21% (29 cases); index 1% high and 3% (34 cases); dielectric constant κ 3% low and 37% (76 cases); Tauc gap 13% low and 23% (31 cases, and 1 with no value). Over amorphous materials of all sorts, they were 1% high and 2% for 50 bond lengths, and 1% high and 13% for 53 coordination numbers. No formation energy or thermal conductivity was compared.", "properties": {"density": {"bar": "met", "least_change_taken_as_resolved": "12%"}, "Young's modulus": {"bar": "missed, with an error in a change of 21% (23% among films), against a bar of 11% and 64% for predicting no change", "least_change_taken_as_resolved": "26%"}, "refractive index": {"bar": "missed, with an error in a change of 4.1% among films, against a bar of 3.5% and 19% for predicting no change", "least_change_taken_as_resolved": "7%"}, "dielectric constant κ": {"bar": "missed, with an error in a change of 37% (45% among films), against a bar of 15% and 90% for predicting no change", "least_change_taken_as_resolved": "57%"}, "Tauc gap": {"bar": "missed, with an error in a change of 23%, against a bar of 9% and 39% for predicting no change", "least_change_taken_as_resolved": "26%"}, "mean bond length": {"bar": "missed, with an error in a change of 2.7% among films, against a bar of 2% and 22% for predicting no change", "least_change_taken_as_resolved": "4%"}, "mean coordination number": {"bar": "missed, with an error in a change of 13% (15% among films), against a bar of 10% and 69% for predicting no change", "least_change_taken_as_resolved": "17%"}}}, "known_limit": "In the comparison with measurements, five of nine films with much La or Zr had a calculated κ of 1.6 to 1.8 times the measured one, though two of LaLuO₃ had a third too little. So a rise in κ that comes from adding either may not be real.", "atoms_in_the_cell": {"Mg": 16, "O": 60, "Zr": 22}, "density_g_per_cm3": 4.703, "youngs_modulus_gpa": 137.164, "mean_coordination": 5.816, "mean_bond_length_angstrom": 2.092, "formation_energy_ev_per_atom": -3.417, "bulk_modulus_gpa": 111.808, "shear_modulus_gpa": 52.937, "failures": [], "structure_from_the_learned_potential": {"cubic_cell_side_angstrom": 10.615, "positions_angstrom": {"Mg": [[7.474, 10.256, 5.606], [7.508, 10.257, 8.485], [2.992, 3.139, 4.187], [4.865, 0.648, 9.146], [10.166, 0.102, 7.219], [9.73, 5.038, 9.953], [0.134, 1.126, 4.481], [1.339, 8.679, 5.478], [6.617, 7.419, 4.192], [4.734, 7.806, 9.401], [1.856, 6.308, 3.295], [4.705, 9.672, 0.981], [1.358, 4.338, 6.813], [4.751, 9.394, 6.689], [8.445, 5.864, 2.506], [8.86, 3.166, 4.956]], "O": [[3.539, 10.155, 8.094], [5.578, 4.455, 7.743], [0.426, 9.332, 8.336], [0.069, 3.703, 8.573], [7.514, 7.018, 9.214], [1.098, 10.586, 5.891], [8.485, 6.491, 6.745], [5.95, 6.009, 5.421], [0.517, 1.827, 0.681], [4.785, 3.457, 5.104], [5.823, 0.337, 2.052], [2.468, 4.514, 8.683], [1.346, 2.368, 3.146], [8.108, 4.091, 9.105], [3.946, 6.7, 3.575], [1.384, 1.194, 8.61], [6.563, 1.19, 4.538], [4.138, 0.678, 5.624], [0.561, 7.692, 3.902], [5.675, 4.46, 0.454], [5.993, 9.654, 9.811], [0.794, 4.47, 0.387], [0.223, 7.37, 6.49], [2.505, 6.284, 1.424], [10.073, 4.329, 6.101], [8.637, 10.165, 4.008], [3.418, 9.676, 2.615], [4.295, 4.163, 2.651], [8.795, 9.26, 9.653], [2.044, 2.73, 5.924], [3.343, 0.309, 0.206], [5.9, 9.107, 4.871], [9.602, 1.64, 6.093], [3.251, 3.071, 0.208], [9.332, 2.235, 3.313], [8.128, 4.722, 4.117], [8.855, 7.453, 1.44], [8.607, 9.428, 7.017], [3.232, 8.425, 5.753], [4.122, 5.932, 9.981], [8.417, 1.723, 0.808], [6.394, 6.064, 2.681], [6.638, 2.91, 2.361], [0.125, 5.129, 3.292], [7.438, 3.181, 6.404], [9.021, 1.139, 8.758], [4.164, 2.216, 7.967], [3.667, 1.576, 2.973], [8.863, 4.498, 1.131], [5.196, 7.489, 7.486], [0.538, 10.328, 3.115], [6.217, 0.351, 7.243], [8.584, 7.367, 4.039], [8.516, 9.97, 1.478], [5.459, 7.813, 0.836], [0.081, 6.631, 9.377], [2.233, 5.507, 5.374], [2.766, 8.009, 9.744], [0.778, 9.922, 0.531], [5.738, 2.165, 10.185]], "Zr": [[9.68, 8.786, 2.941], [2.524, 1.08, 6.828], [6.677, 6.091, 7.468], [1.97, 0.493, 1.999], [9.583, 7.85, 8.045], [2.011, 9.802, 9.45], [4.775, 10.537, 3.854], [9.097, 2.918, 7.639], [4.757, 2.453, 1.511], [1.482, 2.875, 9.798], [7.744, 0.982, 2.735], [10.583, 3.495, 2.148], [4.477, 3.959, 9.308], [4.575, 6.019, 1.554], [1.986, 6.133, 10.111], [6.144, 4.407, 3.904], [9.903, 6.156, 5.145], [7.411, 3.375, 0.237], [5.65, 2.228, 6.439], [9.662, 0.303, 10.611], [3.881, 6.607, 5.542], [7.48, 8.26, 0.218]]}}, "structure_relaxed_by_dft": {"cubic_cell_side_angstrom": 10.582, "positions_angstrom": {"Mg": [[7.455, 10.254, 5.587], [7.478, 10.233, 8.455], [2.978, 3.132, 4.171], [4.836, 0.637, 9.123], [10.125, 0.11, 7.203], [9.7, 5.036, 9.929], [0.1, 1.095, 4.459], [1.336, 8.644, 5.483], [6.616, 7.388, 4.198], [4.744, 7.771, 9.371], [1.866, 6.307, 3.295], [4.682, 9.633, 0.972], [1.367, 4.339, 6.795], [4.754, 9.366, 6.675], [8.421, 5.841, 2.486], [8.847, 3.157, 4.929]], "O": [[3.522, 10.116, 8.06], [5.531, 4.372, 7.693], [0.416, 9.302, 8.313], [0.048, 3.701, 8.569], [7.472, 6.992, 9.189], [1.072, 10.547, 5.866], [8.457, 6.457, 6.717], [5.944, 5.965, 5.409], [0.514, 1.83, 0.683], [4.754, 3.438, 5.085], [5.804, 0.322, 2.036], [2.455, 4.502, 8.654], [1.347, 2.353, 3.135], [8.045, 4.134, 9.043], [3.953, 6.689, 3.564], [1.354, 1.185, 8.575], [6.543, 1.202, 4.517], [4.123, 0.678, 5.613], [0.569, 7.671, 3.901], [5.655, 4.441, 0.457], [5.962, 9.61, 9.762], [0.797, 4.463, 0.391], [0.227, 7.334, 6.482], [2.497, 6.272, 1.43], [10.048, 4.306, 6.091], [8.627, 10.143, 4.001], [3.404, 9.641, 2.607], [4.284, 4.148, 2.646], [8.755, 9.235, 9.616], [2.032, 2.729, 5.908], [3.345, 0.327, 0.201], [5.896, 9.078, 4.868], [9.547, 1.63, 6.069], [3.233, 3.067, 0.219], [9.308, 2.22, 3.295], [8.127, 4.714, 4.097], [8.86, 7.415, 1.419], [8.57, 9.403, 6.988], [3.233, 8.416, 5.736], [4.119, 5.916, 9.955], [8.388, 1.717, 0.789], [6.386, 6.035, 2.682], [6.626, 2.896, 2.343], [0.145, 5.111, 3.286], [7.404, 3.22, 6.354], [8.98, 1.148, 8.722], [4.104, 2.197, 7.966], [3.665, 1.575, 2.981], [8.837, 4.477, 1.119], [5.187, 7.43, 7.459], [0.543, 10.289, 3.102], [6.194, 0.378, 7.225], [8.565, 7.342, 4.017], [8.481, 9.931, 1.47], [5.458, 7.792, 0.852], [0.083, 6.621, 9.347], [2.23, 5.51, 5.366], [2.78, 7.994, 9.721], [0.779, 9.898, 0.528], [5.72, 2.154, 10.138]], "Zr": [[9.66, 8.752, 2.924], [2.504, 1.072, 6.799], [6.675, 6.008, 7.456], [1.966, 0.497, 1.997], [9.536, 7.819, 8.017], [2.002, 9.769, 9.416], [4.759, 10.498, 3.846], [9.058, 2.936, 7.598], [4.743, 2.431, 1.501], [1.471, 2.863, 9.762], [7.716, 0.977, 2.721], [10.559, 3.485, 2.133], [4.448, 3.938, 9.287], [4.566, 6.002, 1.571], [1.985, 6.123, 10.084], [6.141, 4.372, 3.902], [9.884, 6.132, 5.117], [7.379, 3.368, 0.222], [5.605, 2.258, 6.452], [9.627, 0.302, 10.564], [3.891, 6.598, 5.538], [7.46, 8.235, 0.233]]}}, "run_times": ["melt and quench on the learned potential PET-MAD-S 1.6 (with VASP's single points, to correct its pressure), 6 runs (98 to 100 atoms): 8,895 to 13,829 s each on 4 vCPUs (AMD EPYC).", "r²SCAN+rVV10 relaxation in VASP, 6 runs (98 to 100 atoms): 298 to 474 s each on 16 vCPUs (AMD EPYC, Intel Xeon).", "r²SCAN response to a field in VASP, 4 runs (98 to 100 atoms): 717 to 1,992 s each on 16 vCPUs (AMD EPYC, Intel Xeon).", "r²SCAN+rVV10 force constants in VASP, 4 runs (98 to 100 atoms): 349 to 660 s each on 16 vCPUs (AMD EPYC, Intel Xeon).", "r²SCAN+rVV10 elastic constants in VASP, 6 runs (98 to 100 atoms): 895 to 1,133 s each on 16 vCPUs (AMD EPYC).", "HSE06 levels in VASP, 4 runs (98 to 100 atoms): 151 to 298 s each on 16 vCPUs (AMD EPYC, Intel Xeon).", "r²SCAN optical spectrum in VASP, 4 runs (98 to 100 atoms): 673 to 808 s each on 16 vCPUs (AMD EPYC)."]}